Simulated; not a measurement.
{"material": "amorphous Si₀.₆Ge₀.₄O₁.₄₅N₀.₃₆ on GaN", "family": "amorphous insulators on GaN and silicon carbide", "design": {"channel": "GaN", "host": "Si", "guest": "Ge", "share": 0.4, "nitrogen": 0.2}, "what": "one periodic stack of amorphous Si₀.₆Ge₀.₄O₁.₄₅N₀.₃₆ and GaN(0001), with two interfaces", "formula": "Ga120Ge18H18N138O72Si27", "method": "Quenched from the melt with the learned potential PET-MAD, and partly relaxed in r²SCAN with the channel's inner planes held. The barriers use this stack's line-up, HSE06 edges for the channel, and dielectric-dependent PBE0 edges for the vibrating glass. The channel is two mirrored halves, whose backs are capped with hydrogen and face each other across a gap.", "check_against_measurements": {"summary": "Barriers for holes were compared with 18 photoemission values from three groups, mostly of simple oxides on GaN. A change of insulator within one group's values was 0.63 eV off, against 1.03 eV for predicting no change, but among the metal oxides alone it was hardly better than predicting no change. Barriers for electrons failed the same check (1.6 eV off, no better than no change), and oxynitrides, the interface's own dipole and the other properties are unchecked.", "properties": {"barrier for holes": {"bar": "missed, with an error in a change of 0.63 eV, where 0.5 was allowed and predicting no change gives 1.03", "least_change_taken_as_resolved": "0.65 eV"}}, "failed": {"barrier for electrons": "an error in a change of 1.63 eV, against a bar of 0.50 and 1.60 for predicting no change"}}, "known_limit": "Against 12 measured cases on GaN and SiC, ten of this method's conduction edges were within about 0.8 eV, as often high as low. MgO's was about 3 eV too low, and that of an oxide of Al and Ti 1.5 eV too high. So a change in the barrier for electrons between insulators was no better than predicting none.", "caveats": ["By our own rule, a cell is partly crystallised if its cations' strongest Bragg peak is over half a perfect crystal's. Glassy ones have 0.15 to 0.4 of it, and some lie between.", "The hybrid's gaps of these glasses can miss those of real films by about 2 eV either way. Silica's is 9.9 eV against a measured 8.9 (Afanas'ev and Stesmans, 2000), and MgO's barriers on GaN are 2.3 eV for holes and 0.1 for electrons, against a measured 1.2 and 2.8 (Supardan and colleagues, 2019)."], "against_photoemission": "This very pair wasn't compared. In the check's SiO₂ on GaN, the barrier for holes is within 0.1 eV of the median of 2 series of measurements (whose values span 1.2 eV). Nitrogen moves the valence edge, and this design may miss by another amount.", "quench_ps": 13.8, "partly_crystallised": false, "strongest_bragg_peak_of_the_cations": 0.212, "barriers_ev": {"electrons": null, "holes": null}, "r2scan_gap_at_one_k_point_ev": 0.031, "largest_force_left_ev_angstrom": 0.036, "structure_from_learned_potential": {"lattice_angstrom": [[9.567, 5.524, 0.0], [-9.567, 5.524, 0.0], [0.0, 0.0, 48.448]], "sites_fractional": [["Ga", 0.994, 0.5039, 0.5805], ["Ga", 0.1663, 0.8348, 0.5766], ["Ga", 0.9958, 0.999, 0.5781], ["Ga", 0.1632, 0.3311, 0.5738], ["Ga", 0.3299, 0.6607, 0.5804], ["Ga", 0.3354, 0.1723, 0.5799], ["Ga", 0.502, 0.4971, 0.5781], ["Ga", 0.6597, 0.8273, 0.5775], ["Ga", 0.4902, 0.9914, 0.5771], ["Ga", 0.6614, 0.3319, 0.5776], ["Ga", 0.828, 0.6668, 0.5798], ["Ga", 0.819, 0.156, 0.5782], ["N", 0.1648, 0.6654, 0.5665], ["N", 0.3302, 0.0034, 0.5656], ["N", 0.1641, 0.1653, 0.5658], ["N", 0.331, 0.496, 0.5657], ["N", 0.4912, 0.8249, 0.5647], ["N", 0.4974, 0.3301, 0.5639], ["N", 0.6634, 0.6653, 0.5648], ["N", 0.8281, 0.998, 0.5654], ["N", 0.6594, 0.1602, 0.5652], ["N", 0.8291, 0.5009, 0.5659], ["N", 0.9989, 0.8327, 0.5658], ["N", 0.9915, 0.3293, 0.5692], ["Ga", 0.1672, 0.6665, 0.5257], ["Ga", 0.3334, 0.0013, 0.5251], ["Ga", 0.1671, 0.1654, 0.525], ["Ga", 0.3352, 0.5013, 0.525], ["Ga", 0.4988, 0.8318, 0.525], ["Ga", 0.4997, 0.3328, 0.5248], ["Ga", 0.6666, 0.6664, 0.5252], ["Ga", 0.8323, 0.9994, 0.5251], ["Ga", 0.6654, 0.1659, 0.525], ["Ga", 0.8324, 0.5007, 0.5257], ["Ga", 0.9992, 0.8325, 0.5253], ["Ga", 0.9978, 0.3332, 0.5253], ["N", 0.0, 0.5, 0.5123], ["N", 0.1667, 0.8333, 0.5123], ["N", 0.0, 0.0, 0.5123], ["N", 0.1667, 0.3333, 0.5123], ["N", 0.3333, 0.6667, 0.5123], ["N", 0.3333, 0.1667, 0.5123], ["N", 0.5, 0.5, 0.5123], ["N", 0.6667, 0.8333, 0.5123], ["N", 0.5, 0.0, 0.5123], ["N", 0.6667, 0.3333, 0.5123], ["N", 0.8333, 0.6667, 0.5123], ["N", 0.8333, 0.1667, 0.5123], ["Ga", 0.0, 0.5, 0.4719], ["Ga", 0.1667, 0.8333, 0.4719], ["Ga", 0.0, 0.0, 0.4719], ["Ga", 0.1667, 0.3333, 0.4719], ["Ga", 0.3333, 0.6667, 0.4719], ["Ga", 0.3333, 0.1667, 0.4719], ["Ga", 0.5, 0.5, 0.4719], ["Ga", 0.6667, 0.8333, 0.4719], ["Ga", 0.5, 0.0, 0.4719], ["Ga", 0.6667, 0.3333, 0.4719], ["Ga", 0.8333, 0.6667, 0.4719], ["Ga", 0.8333, 0.1667, 0.4719], ["N", 0.1667, 0.6667, 0.4587], ["N", 0.3333, 1.0, 0.4587], ["N", 0.1667, 0.1667, 0.4587], ["N", 0.3333, 0.5, 0.4587], ["N", 0.5, 0.8333, 0.4587], ["N", 0.5, 0.3333, 0.4587], ["N", 0.6667, 0.6667, 0.4587], ["N", 0.8333, 1.0, 0.4587], ["N", 0.6667, 0.1667, 0.4587], ["N", 0.8333, 0.5, 0.4587], ["N", 0.0, 0.8333, 0.4587], ["N", 1.0, 0.3333, 0.4587], ["Ga", 0.1667, 0.6667, 0.4183], ["Ga", 0.3333, 1.0, 0.4183], ["Ga", 0.1667, 0.1667, 0.4183], ["Ga", 0.3333, 0.5, 0.4183], ["Ga", 0.5, 0.8333, 0.4183], ["Ga", 0.5, 0.3333, 0.4183], ["Ga", 0.6667, 0.6667, 0.4183], ["Ga", 0.8333, 1.0, 0.4183], ["Ga", 0.6667, 0.1667, 0.4183], ["Ga", 0.8333, 0.5, 0.4183], ["Ga", 0.0, 0.8333, 0.4183], ["Ga", 1.0, 0.3333, 0.4183], ["N", 0.0, 0.5, 0.4051], ["N", 0.1667, 0.8333, 0.4051], ["N", 0.0, 0.0, 0.4051], ["N", 0.1667, 0.3333, 0.4051], ["N", 0.3333, 0.6667, 0.4051], ["N", 0.3333, 0.1667, 0.4051], ["N", 0.5, 0.5, 0.4051], ["N", 0.6667, 0.8333, 0.4051], ["N", 0.5, 0.0, 0.4051], ["N", 0.6667, 0.3333, 0.4051], ["N", 0.8333, 0.6667, 0.4051], ["N", 0.8333, 0.1667, 0.4051], ["Ga", 0.0, 0.5, 0.3647], ["Ga", 0.1667, 0.8333, 0.3647], ["Ga", 0.0, 0.0, 0.3647], ["Ga", 0.1667, 0.3333, 0.3647], ["Ga", 0.3333, 0.6667, 0.3647], ["Ga", 0.3333, 0.1667, 0.3647], ["Ga", 0.5, 0.5, 0.3647], ["Ga", 0.6667, 0.8333, 0.3647], ["Ga", 0.5, 0.0, 0.3647], ["Ga", 0.6667, 0.3333, 0.3647], ["Ga", 0.8333, 0.6667, 0.3647], ["Ga", 0.8333, 0.1667, 0.3647], ["N", 0.1667, 0.6667, 0.3515], ["N", 0.3333, 1.0, 0.3515], ["N", 0.1667, 0.1667, 0.3515], ["N", 0.3333, 0.5, 0.3515], ["N", 0.5, 0.8333, 0.3515], ["N", 0.5, 0.3333, 0.3515], ["N", 0.6667, 0.6667, 0.3515], ["N", 0.8333, 1.0, 0.3515], ["N", 0.6667, 0.1667, 0.3515], ["N", 0.8333, 0.5, 0.3515], ["N", 0.0, 0.8333, 0.3515], ["N", 1.0, 0.3333, 0.3515], ["H", 0.3333, 1.0, 0.3304], ["H", 0.1667, 0.1667, 0.3304], ["H", 0.3333, 0.5, 0.3304], ["H", 0.5, 0.8333, 0.3304], ["H", 0.6667, 0.6667, 0.3304], ["H", 0.6667, 0.1667, 0.3304], ["H", 0.8333, 0.5, 0.3304], ["H", 0.0, 0.8333, 0.3304], ["H", 1.0, 0.3333, 0.3304], ["Ga", 0.0099, 0.5039, 0.0001], ["Ga", 0.1755, 0.832, 0.9987], ["Ga", 0.003, 0.0008, 0.0028], ["Ga", 0.1744, 0.331, 0.0009], ["Ga", 0.3371, 0.6685, 0.0021], ["Ga", 0.3344, 0.1626, 0.998], ["Ga", 0.5016, 0.5036, 0.9972], ["Ga", 0.6695, 0.8393, 0.0049], ["Ga", 0.5016, 0.9997, 0.9973], ["Ga", 0.6719, 0.3331, 0.9976], ["Ga", 0.8367, 0.6668, 0.0062], ["Ga", 0.8382, 0.1732, 0.0027], ["N", 0.1708, 0.6683, 0.0145], ["N", 0.3379, 0.0003, 0.0124], ["N", 0.1718, 0.164, 0.0139], ["N", 0.3378, 0.5, 0.0132], ["N", 0.5034, 0.8387, 0.0149], ["N", 0.5034, 0.3351, 0.0101], ["N", 0.6698, 0.669, 0.0128], ["N", 0.839, 0.0046, 0.0149], ["N", 0.6668, 0.1657, 0.0124], ["N", 0.8377, 0.4999, 0.0125], ["N", 0.0059, 0.8335, 0.0123], ["N", 0.0069, 0.3361, 0.0137], ["Ga", 0.1672, 0.6671, 0.0541], ["Ga", 0.3346, 0.0004, 0.0529], ["Ga", 0.1687, 0.1673, 0.0541], ["Ga", 0.3341, 0.5, 0.0536], ["Ga", 0.4993, 0.835, 0.0545], ["Ga", 0.5002, 0.3333, 0.0521], ["Ga", 0.6651, 0.6657, 0.0545], ["Ga", 0.8345, 0.0014, 0.0551], ["Ga", 0.6652, 0.1656, 0.0533], ["Ga", 0.8337, 0.4976, 0.054], ["Ga", 0.0028, 0.8345, 0.0543], ["Ga", 0.0016, 0.3343, 0.054], ["N", 0.0, 0.5, 0.0668], ["N", 0.1667, 0.8333, 0.0668], ["N", 0.0, 0.0, 0.0668], ["N", 0.1667, 0.3333, 0.0668], ["N", 0.3333, 0.6667, 0.0668], ["N", 0.3333, 0.1667, 0.0668], ["N", 0.5, 0.5, 0.0668], ["N", 0.6667, 0.8333, 0.0668], ["N", 0.5, 0.0, 0.0668], ["N", 0.6667, 0.3333, 0.0668], ["N", 0.8333, 0.6667, 0.0668], ["N", 0.8333, 0.1667, 0.0668], ["Ga", 0.0, 0.5, 0.1072], ["Ga", 0.1667, 0.8333, 0.1072], ["Ga", 0.0, 0.0, 0.1072], ["Ga", 0.1667, 0.3333, 0.1072], ["Ga", 0.3333, 0.6667, 0.1072], ["Ga", 0.3333, 0.1667, 0.1072], ["Ga", 0.5, 0.5, 0.1072], ["Ga", 0.6667, 0.8333, 0.1072], ["Ga", 0.5, 0.0, 0.1072], ["Ga", 0.6667, 0.3333, 0.1072], ["Ga", 0.8333, 0.6667, 0.1072], ["Ga", 0.8333, 0.1667, 0.1072], ["N", 0.1667, 0.6667, 0.1204], ["N", 0.3333, 1.0, 0.1204], ["N", 0.1667, 0.1667, 0.1204], ["N", 0.3333, 0.5, 0.1204], ["N", 0.5, 0.8333, 0.1204], ["N", 0.5, 0.3333, 0.1204], ["N", 0.6667, 0.6667, 0.1204], ["N", 0.8333, 1.0, 0.1204], ["N", 0.6667, 0.1667, 0.1204], ["N", 0.8333, 0.5, 0.1204], ["N", 0.0, 0.8333, 0.1204], ["N", 1.0, 0.3333, 0.1204], ["Ga", 0.1667, 0.6667, 0.1608], ["Ga", 0.3333, 1.0, 0.1608], ["Ga", 0.1667, 0.1667, 0.1608], ["Ga", 0.3333, 0.5, 0.1608], ["Ga", 0.5, 0.8333, 0.1608], ["Ga", 0.5, 0.3333, 0.1608], ["Ga", 0.6667, 0.6667, 0.1608], ["Ga", 0.8333, 1.0, 0.1608], ["Ga", 0.6667, 0.1667, 0.1608], ["Ga", 0.8333, 0.5, 0.1608], ["Ga", 0.0, 0.8333, 0.1608], ["Ga", 1.0, 0.3333, 0.1608], ["N", 0.0, 0.5, 0.174], ["N", 0.1667, 0.8333, 0.174], ["N", 0.0, 0.0, 0.174], ["N", 0.1667, 0.3333, 0.174], ["N", 0.3333, 0.6667, 0.174], ["N", 0.3333, 0.1667, 0.174], ["N", 0.5, 0.5, 0.174], ["N", 0.6667, 0.8333, 0.174], ["N", 0.5, 0.0, 0.174], ["N", 0.6667, 0.3333, 0.174], ["N", 0.8333, 0.6667, 0.174], ["N", 0.8333, 0.1667, 0.174], ["Ga", 0.0, 0.5, 0.2144], ["Ga", 0.1667, 0.8333, 0.2144], ["Ga", 0.0, 0.0, 0.2144], ["Ga", 0.1667, 0.3333, 0.2144], ["Ga", 0.3333, 0.6667, 0.2144], ["Ga", 0.3333, 0.1667, 0.2144], ["Ga", 0.5, 0.5, 0.2144], ["Ga", 0.6667, 0.8333, 0.2144], ["Ga", 0.5, 0.0, 0.2144], ["Ga", 0.6667, 0.3333, 0.2144], ["Ga", 0.8333, 0.6667, 0.2144], ["Ga", 0.8333, 0.1667, 0.2144], ["N", 0.1667, 0.6667, 0.2276], ["N", 0.3333, 1.0, 0.2276], ["N", 0.1667, 0.1667, 0.2276], ["N", 0.3333, 0.5, 0.2276], ["N", 0.5, 0.8333, 0.2276], ["N", 0.5, 0.3333, 0.2276], ["N", 0.6667, 0.6667, 0.2276], ["N", 0.8333, 1.0, 0.2276], ["N", 0.6667, 0.1667, 0.2276], ["N", 0.8333, 0.5, 0.2276], ["N", 0.0, 0.8333, 0.2276], ["N", 1.0, 0.3333, 0.2276], ["H", 0.3333, 1.0, 0.2487], ["H", 0.1667, 0.1667, 0.2487], ["H", 0.3333, 0.5, 0.2487], ["H", 0.5, 0.8333, 0.2487], ["H", 0.6667, 0.6667, 0.2487], ["H", 0.6667, 0.1667, 0.2487], ["H", 0.8333, 0.5, 0.2487], ["H", 0.0, 0.8333, 0.2487], ["H", 1.0, 0.3333, 0.2487], ["Si", 0.8249, 0.6256, 0.9153], ["Si", 0.2674, 0.5155, 0.6437], ["O", 0.3036, 0.9914, 0.9072], ["O", 0.7258, 0.646, 0.737], ["O", 0.678, 0.2325, 0.7521], ["Si", 0.6891, 0.3118, 0.9291], ["Si", 0.3773, 0.9027, 0.743], ["Ge", 0.0451, 0.3523, 0.9496], ["O", 0.0295, 0.3955, 0.8197], ["Ge", 0.1112, 0.6645, 0.941], ["Ge", 0.3862, 0.7874, 0.675], ["O", 0.7179, 0.3308, 0.9617], ["Si", 0.3239, 0.1241, 0.7278], ["Ge", 0.9038, 0.8563, 0.6341], ["O", 0.2956, 0.3867, 0.6403], ["O", 0.6292, 0.303, 0.7026], ["O", 0.8793, 0.5299, 0.8339], ["O", 0.5511, 0.8928, 0.6609], ["O", 0.5596, 0.1485, 0.659], ["O", 0.1882, 0.9268, 0.8594], ["N", 0.9476, 0.7577, 0.7019], ["Si", 0.5909, 0.9349, 0.629], ["Si", 0.672, 0.1993, 0.7849], ["Si", 0.4976, 0.2218, 0.6807], ["Ge", 0.8395, 0.0327, 0.7837], ["O", 0.6449, 0.841, 0.6146], ["O", 0.3881, 0.8648, 0.8726], ["O", 0.1251, 0.293, 0.7232], ["Ge", 0.2158, 0.9548, 0.8244], ["O", 0.9617, 0.3491, 0.7637], ["Si", 0.3406, 0.9807, 0.8755], ["O", 0.9073, 0.7913, 0.8347], ["Si", 0.9158, 0.2936, 0.8937], ["N", 0.4582, 0.8036, 0.7533], ["O", 0.7789, 0.2528, 0.9121], ["N", 0.3449, 0.112, 0.6948], ["O", 0.9674, 0.6795, 0.9317], ["O", 0.8253, 0.9994, 0.9208], ["Ge", 0.0609, 0.7503, 0.6763], ["N", 0.1695, 0.3052, 0.9615], ["Si", 0.001, 0.4935, 0.8425], ["O", 0.0496, 0.3567, 0.9142], ["O", 0.5271, 0.2094, 0.9225], ["O", 0.7727, 0.3486, 0.7984], ["O", 0.8473, 0.4923, 0.7292], ["Ge", 0.9586, 0.2478, 0.7354], ["Ge", 0.8566, 0.8729, 0.7005], ["O", 0.2016, 0.6697, 0.9112], ["O", 0.7153, 0.0805, 0.7912], ["Si", 0.4177, 0.3476, 0.6335], ["O", 0.8547, 0.6726, 0.8834], ["Ge", 0.5102, 0.626, 0.8755], ["N", 0.2935, 0.1465, 0.818], ["O", 0.3455, 0.6148, 0.6707], ["O", 0.3062, 0.6172, 0.617], ["Ge", 0.2508, 0.3398, 0.7499], ["O", 0.9654, 0.7382, 0.7564], ["O", 0.9835, 0.0092, 0.6151], ["Si", 0.9455, 0.0531, 0.8968], ["O", 0.0591, 0.8538, 0.6475], ["O", 0.8306, 0.8756, 0.6641], ["O", 0.4922, 0.3414, 0.6616], ["O", 0.1647, 0.0131, 0.7413], ["O", 0.745, 0.6965, 0.9313], ["Si", 0.5741, 0.6249, 0.9323], ["O", 0.5197, 0.5868, 0.7735], ["O", 0.1937, 0.8142, 0.9615], ["O", 0.6549, 0.3038, 0.614], ["N", 0.9738, 0.0621, 0.8111], ["Ge", 0.2348, 0.8871, 0.6304], ["O", 0.5861, 0.3681, 0.8295], ["N", 0.4942, 0.9814, 0.9558], ["O", 0.5186, 0.5394, 0.9604], ["Ge", 0.0928, 0.4566, 0.7863], ["Si", 0.2472, 0.7109, 0.8175], ["O", 0.515, 0.5299, 0.9049], ["O", 0.9863, 0.538, 0.6166], ["O", 0.3844, 0.6951, 0.8107], ["Ge", 0.396, 0.0572, 0.9385], ["O", 0.8337, 0.3262, 0.6523], ["Si", 0.1139, 0.8759, 0.7607], ["N", 0.3369, 0.5701, 0.8682], ["Ge", 0.4064, 0.6492, 0.7777], ["Ge", 0.6995, 0.6684, 0.7724], ["O", 0.9189, 0.1628, 0.8793], ["Si", 0.8721, 0.6482, 0.7299], ["Si", 0.8358, 0.016, 0.9532], ["O", 0.4546, 0.9346, 0.6144], ["O", 0.384, 0.701, 0.966], ["Si", 0.5074, 0.834, 0.951], ["N", 0.0914, 0.9293, 0.7944], ["O", 0.7428, 0.5685, 0.7932], ["O", 0.7155, 0.1015, 0.6228], ["O", 0.9737, 0.004, 0.9635], ["N", 0.7911, 0.8446, 0.7858], ["N", 0.4537, 0.761, 0.7273], ["N", 0.2935, 0.118, 0.9591], ["Si", 0.9767, 0.4692, 0.6465], ["O", 0.9191, 0.93, 0.8767], ["O", 0.1364, 0.6312, 0.7919], ["Si", 0.6879, 0.2256, 0.6376], ["O", 0.098, 0.1168, 0.9122], ["O", 0.2187, 0.816, 0.7531], ["O", 0.4497, 0.117, 0.8558], ["O", 0.1008, 0.434, 0.6491], ["O", 0.3417, 0.1951, 0.6173], ["O", 0.5421, 0.7576, 0.9257], ["Si", 0.7473, 0.3236, 0.7242], ["Si", 0.8223, 0.7729, 0.8644], ["N", 0.0472, 0.5043, 0.962], ["N", 0.1543, 0.6474, 0.847], ["Si", 0.9221, 0.8849, 0.8089], ["O", 0.5234, 0.1457, 0.801], ["O", 0.306, 0.8765, 0.8115], ["O", 0.8713, 0.1748, 0.9629], ["O", 0.7327, 0.4589, 0.9147], ["O", 0.9852, 0.5731, 0.6708], ["N", 0.2516, 0.4937, 0.7657], ["O", 0.9427, 0.4063, 0.8704], ["O", 0.823, 0.7019, 0.6162], ["O", 0.85, 0.2667, 0.7121], ["O", 0.6808, 0.8993, 0.9664], ["O", 0.1659, 0.2302, 0.778], ["Ge", 0.2714, 0.6794, 0.8778], ["O", 0.8872, 0.0782, 0.749], ["Si", 0.1462, 0.1213, 0.8009], ["N", 0.6586, 0.7219, 0.8561], ["Si", 0.4693, 0.2028, 0.827], ["Si", 0.7423, 0.4577, 0.8149], ["O", 0.5239, 0.4749, 0.614], ["O", 0.3657, 0.2831, 0.7397], ["Ge", 0.1599, 0.1501, 0.9463], ["N", 0.248, 0.8196, 0.6637], ["N", 0.4106, 0.8314, 0.7124], ["O", 0.4185, 0.0621, 0.7445]]}, "structure_after_r2scan": {"lattice_angstrom": [[9.567, 5.524, 0.0], [-9.567, 5.524, 0.0], [0.0, 0.0, 48.448]], "sites_fractional": [["Ga", 0.9953, 0.5052, 0.5805], ["Ga", 0.1658, 0.8351, 0.5816], ["Ga", 0.9961, 0.998, 0.5783], ["Ga", 0.165, 0.3318, 0.5741], ["Ga", 0.3285, 0.6612, 0.5812], ["Ga", 0.3361, 0.1725, 0.58], ["Ga", 0.5031, 0.4985, 0.5786], ["Ga", 0.6591, 0.8276, 0.5782], ["Ga", 0.4897, 0.9907, 0.5777], ["Ga", 0.6625, 0.3311, 0.5785], ["Ga", 0.8296, 0.6677, 0.5799], ["Ga", 0.8221, 0.1575, 0.5774], ["N", 0.1651, 0.6663, 0.5669], ["N", 0.3299, 0.0031, 0.5661], ["N", 0.1639, 0.1651, 0.5658], ["N", 0.3321, 0.4972, 0.5659], ["N", 0.4915, 0.8244, 0.5648], ["N", 0.4995, 0.3318, 0.5644], ["N", 0.6644, 0.6664, 0.5651], ["N", 0.8281, 0.9975, 0.5654], ["N", 0.6603, 0.16, 0.5655], ["N", 0.8286, 0.5001, 0.566], ["N", 0.9994, 0.8328, 0.566], ["N", 0.9934, 0.3307, 0.5686], ["Ga", 0.1674, 0.6678, 0.5265], ["Ga", 0.3323, 0.0003, 0.526], ["Ga", 0.167, 0.1652, 0.5252], ["Ga", 0.3352, 0.5019, 0.5253], ["Ga", 0.4987, 0.8316, 0.5254], ["Ga", 0.4999, 0.333, 0.5252], ["Ga", 0.6669, 0.6667, 0.5255], ["Ga", 0.8324, 0.999, 0.5252], ["Ga", 0.665, 0.1658, 0.5253], ["Ga", 0.8323, 0.5007, 0.526], ["Ga", 0.0003, 0.8324, 0.526], ["Ga", 0.9983, 0.3338, 0.5254], ["N", 0.0, 0.5, 0.5123], ["N", 0.1667, 0.8333, 0.5123], ["N", 0.0, 0.0, 0.5123], ["N", 0.1667, 0.3333, 0.5123], ["N", 0.3333, 0.6667, 0.5123], ["N", 0.3333, 0.1667, 0.5123], ["N", 0.5, 0.5, 0.5123], ["N", 0.6667, 0.8333, 0.5123], ["N", 0.5, 0.0, 0.5123], ["N", 0.6667, 0.3333, 0.5123], ["N", 0.8333, 0.6667, 0.5123], ["N", 0.8333, 0.1667, 0.5123], ["Ga", 0.0, 0.5, 0.4719], ["Ga", 0.1667, 0.8333, 0.4719], ["Ga", 0.0, 0.0, 0.4719], ["Ga", 0.1667, 0.3333, 0.4719], ["Ga", 0.3333, 0.6667, 0.4719], ["Ga", 0.3333, 0.1667, 0.4719], ["Ga", 0.5, 0.5, 0.4719], ["Ga", 0.6667, 0.8333, 0.4719], ["Ga", 0.5, 0.0, 0.4719], ["Ga", 0.6667, 0.3333, 0.4719], ["Ga", 0.8333, 0.6667, 0.4719], ["Ga", 0.8333, 0.1667, 0.4719], ["N", 0.1667, 0.6667, 0.4587], ["N", 0.3333, 1.0, 0.4587], ["N", 0.1667, 0.1667, 0.4587], ["N", 0.3333, 0.5, 0.4587], ["N", 0.5, 0.8333, 0.4587], ["N", 0.5, 0.3333, 0.4587], ["N", 0.6667, 0.6667, 0.4587], ["N", 0.8333, 1.0, 0.4587], ["N", 0.6667, 0.1667, 0.4587], ["N", 0.8333, 0.5, 0.4587], ["N", 0.0, 0.8333, 0.4587], ["N", 1.0, 0.3333, 0.4587], ["Ga", 0.1667, 0.6667, 0.4183], ["Ga", 0.3333, 1.0, 0.4183], ["Ga", 0.1667, 0.1667, 0.4183], ["Ga", 0.3333, 0.5, 0.4183], ["Ga", 0.5, 0.8333, 0.4183], ["Ga", 0.5, 0.3333, 0.4183], ["Ga", 0.6667, 0.6667, 0.4183], ["Ga", 0.8333, 1.0, 0.4183], ["Ga", 0.6667, 0.1667, 0.4183], ["Ga", 0.8333, 0.5, 0.4183], ["Ga", 0.0, 0.8333, 0.4183], ["Ga", 1.0, 0.3333, 0.4183], ["N", 0.0, 0.5, 0.4051], ["N", 0.1667, 0.8333, 0.4051], ["N", 0.0, 0.0, 0.4051], ["N", 0.1667, 0.3333, 0.4051], ["N", 0.3333, 0.6667, 0.4051], ["N", 0.3333, 0.1667, 0.4051], ["N", 0.5, 0.5, 0.4051], ["N", 0.6667, 0.8333, 0.4051], ["N", 0.5, 0.0, 0.4051], ["N", 0.6667, 0.3333, 0.4051], ["N", 0.8333, 0.6667, 0.4051], ["N", 0.8333, 0.1667, 0.4051], ["Ga", 0.0, 0.5, 0.3647], ["Ga", 0.1667, 0.8333, 0.3647], ["Ga", 0.0, 0.0, 0.3647], ["Ga", 0.1667, 0.3333, 0.3647], ["Ga", 0.3333, 0.6667, 0.3647], ["Ga", 0.3333, 0.1667, 0.3647], ["Ga", 0.5, 0.5, 0.3647], ["Ga", 0.6667, 0.8333, 0.3647], ["Ga", 0.5, 0.0, 0.3647], ["Ga", 0.6667, 0.3333, 0.3647], ["Ga", 0.8333, 0.6667, 0.3647], ["Ga", 0.8333, 0.1667, 0.3647], ["N", 0.1667, 0.6667, 0.3515], ["N", 0.3333, 1.0, 0.3515], ["N", 0.1667, 0.1667, 0.3515], ["N", 0.3333, 0.5, 0.3515], ["N", 0.5, 0.8333, 0.3515], ["N", 0.5, 0.3333, 0.3515], ["N", 0.6667, 0.6667, 0.3515], ["N", 0.8333, 1.0, 0.3515], ["N", 0.6667, 0.1667, 0.3515], ["N", 0.8333, 0.5, 0.3515], ["N", 0.0, 0.8333, 0.3515], ["N", 1.0, 0.3333, 0.3515], ["H", 0.3333, 1.0, 0.3304], ["H", 0.1667, 0.1667, 0.3304], ["H", 0.3333, 0.5, 0.3304], ["H", 0.5, 0.8333, 0.3304], ["H", 0.6667, 0.6667, 0.3304], ["H", 0.6667, 0.1667, 0.3304], ["H", 0.8333, 0.5, 0.3304], ["H", 0.0, 0.8333, 0.3304], ["H", 1.0, 0.3333, 0.3304], ["Ga", 0.0088, 0.5043, 0.0002], ["Ga", 0.1743, 0.8325, 0.9988], ["Ga", 0.0018, 0.0004, 0.0027], ["Ga", 0.1738, 0.3313, 0.0008], ["Ga", 0.3363, 0.6691, 0.0022], ["Ga", 0.3328, 0.1627, 0.998], ["Ga", 0.5021, 0.5053, 0.9974], ["Ga", 0.6687, 0.8388, 0.0048], ["Ga", 0.5011, 0.0002, 0.9974], ["Ga", 0.6721, 0.3347, 0.9979], ["Ga", 0.8367, 0.6673, 0.0018], ["Ga", 0.8378, 0.1735, 0.0026], ["N", 0.1706, 0.6691, 0.0147], ["N", 0.3378, 0.001, 0.0125], ["N", 0.1705, 0.1642, 0.014], ["N", 0.3371, 0.5005, 0.0133], ["N", 0.5034, 0.8397, 0.015], ["N", 0.5024, 0.3354, 0.0102], ["N", 0.6702, 0.6698, 0.0129], ["N", 0.8382, 0.0051, 0.015], ["N", 0.6668, 0.1663, 0.0125], ["N", 0.8377, 0.501, 0.0127], ["N", 0.0053, 0.834, 0.0123], ["N", 0.0066, 0.3363, 0.0138], ["Ga", 0.167, 0.6672, 0.0541], ["Ga", 0.3343, 0.0003, 0.0529], ["Ga", 0.1683, 0.167, 0.054], ["Ga", 0.3341, 0.5001, 0.0535], ["Ga", 0.4994, 0.835, 0.0545], ["Ga", 0.5001, 0.3335, 0.0521], ["Ga", 0.6662, 0.6657, 0.054], ["Ga", 0.8343, 0.0013, 0.0549], ["Ga", 0.6652, 0.1658, 0.0532], ["Ga", 0.8337, 0.4991, 0.0535], ["Ga", 0.0017, 0.8333, 0.0537], ["Ga", 0.0015, 0.3344, 0.0539], ["N", 0.0, 0.5, 0.0668], ["N", 0.1667, 0.8333, 0.0668], ["N", 0.0, 0.0, 0.0668], ["N", 0.1667, 0.3333, 0.0668], ["N", 0.3333, 0.6667, 0.0668], ["N", 0.3333, 0.1667, 0.0668], ["N", 0.5, 0.5, 0.0668], ["N", 0.6667, 0.8333, 0.0668], ["N", 0.5, 0.0, 0.0668], ["N", 0.6667, 0.3333, 0.0668], ["N", 0.8333, 0.6667, 0.0668], ["N", 0.8333, 0.1667, 0.0668], ["Ga", 0.0, 0.5, 0.1072], ["Ga", 0.1667, 0.8333, 0.1072], ["Ga", 0.0, 0.0, 0.1072], ["Ga", 0.1667, 0.3333, 0.1072], ["Ga", 0.3333, 0.6667, 0.1072], ["Ga", 0.3333, 0.1667, 0.1072], ["Ga", 0.5, 0.5, 0.1072], ["Ga", 0.6667, 0.8333, 0.1072], ["Ga", 0.5, 0.0, 0.1072], ["Ga", 0.6667, 0.3333, 0.1072], ["Ga", 0.8333, 0.6667, 0.1072], ["Ga", 0.8333, 0.1667, 0.1072], ["N", 0.1667, 0.6667, 0.1204], ["N", 0.3333, 1.0, 0.1204], ["N", 0.1667, 0.1667, 0.1204], ["N", 0.3333, 0.5, 0.1204], ["N", 0.5, 0.8333, 0.1204], ["N", 0.5, 0.3333, 0.1204], ["N", 0.6667, 0.6667, 0.1204], ["N", 0.8333, 1.0, 0.1204], ["N", 0.6667, 0.1667, 0.1204], ["N", 0.8333, 0.5, 0.1204], ["N", 0.0, 0.8333, 0.1204], ["N", 1.0, 0.3333, 0.1204], ["Ga", 0.1667, 0.6667, 0.1608], ["Ga", 0.3333, 1.0, 0.1608], ["Ga", 0.1667, 0.1667, 0.1608], ["Ga", 0.3333, 0.5, 0.1608], ["Ga", 0.5, 0.8333, 0.1608], ["Ga", 0.5, 0.3333, 0.1608], ["Ga", 0.6667, 0.6667, 0.1608], ["Ga", 0.8333, 1.0, 0.1608], ["Ga", 0.6667, 0.1667, 0.1608], ["Ga", 0.8333, 0.5, 0.1608], ["Ga", 0.0, 0.8333, 0.1608], ["Ga", 1.0, 0.3333, 0.1608], ["N", 0.0, 0.5, 0.174], ["N", 0.1667, 0.8333, 0.174], ["N", 0.0, 0.0, 0.174], ["N", 0.1667, 0.3333, 0.174], ["N", 0.3333, 0.6667, 0.174], ["N", 0.3333, 0.1667, 0.174], ["N", 0.5, 0.5, 0.174], ["N", 0.6667, 0.8333, 0.174], ["N", 0.5, 0.0, 0.174], ["N", 0.6667, 0.3333, 0.174], ["N", 0.8333, 0.6667, 0.174], ["N", 0.8333, 0.1667, 0.174], ["Ga", 0.0, 0.5, 0.2144], ["Ga", 0.1667, 0.8333, 0.2144], ["Ga", 0.0, 0.0, 0.2144], ["Ga", 0.1667, 0.3333, 0.2144], ["Ga", 0.3333, 0.6667, 0.2144], ["Ga", 0.3333, 0.1667, 0.2144], ["Ga", 0.5, 0.5, 0.2144], ["Ga", 0.6667, 0.8333, 0.2144], ["Ga", 0.5, 0.0, 0.2144], ["Ga", 0.6667, 0.3333, 0.2144], ["Ga", 0.8333, 0.6667, 0.2144], ["Ga", 0.8333, 0.1667, 0.2144], ["N", 0.1667, 0.6667, 0.2276], ["N", 0.3333, 1.0, 0.2276], ["N", 0.1667, 0.1667, 0.2276], ["N", 0.3333, 0.5, 0.2276], ["N", 0.5, 0.8333, 0.2276], ["N", 0.5, 0.3333, 0.2276], ["N", 0.6667, 0.6667, 0.2276], ["N", 0.8333, 1.0, 0.2276], ["N", 0.6667, 0.1667, 0.2276], ["N", 0.8333, 0.5, 0.2276], ["N", 0.0, 0.8333, 0.2276], ["N", 1.0, 0.3333, 0.2276], ["H", 0.3333, 1.0, 0.2487], ["H", 0.1667, 0.1667, 0.2487], ["H", 0.3333, 0.5, 0.2487], ["H", 0.5, 0.8333, 0.2487], ["H", 0.6667, 0.6667, 0.2487], ["H", 0.6667, 0.1667, 0.2487], ["H", 0.8333, 0.5, 0.2487], ["H", 0.0, 0.8333, 0.2487], ["H", 1.0, 0.3333, 0.2487], ["Si", 0.8222, 0.6287, 0.9165], ["Si", 0.2623, 0.5162, 0.6447], ["O", 0.2988, 0.9936, 0.9074], ["O", 0.7103, 0.641, 0.7377], ["O", 0.6634, 0.2357, 0.7533], ["Si", 0.6873, 0.3143, 0.9295], ["Si", 0.3615, 0.8985, 0.7435], ["Ge", 0.0468, 0.3552, 0.9492], ["O", 0.0162, 0.3936, 0.8209], ["Ge", 0.1056, 0.665, 0.9412], ["Ge", 0.3753, 0.7872, 0.6759], ["O", 0.7169, 0.3323, 0.9622], ["Si", 0.3136, 0.1252, 0.7284], ["Ge", 0.8954, 0.8539, 0.634], ["O", 0.2939, 0.3896, 0.6424], ["O", 0.6206, 0.3092, 0.7038], ["O", 0.8621, 0.5251, 0.8354], ["O", 0.5416, 0.8873, 0.6616], ["O", 0.5544, 0.1492, 0.6607], ["O", 0.1767, 0.9244, 0.8601], ["N", 0.9359, 0.7529, 0.7023], ["Si", 0.5875, 0.9311, 0.6298], ["Si", 0.6545, 0.1958, 0.7856], ["Si", 0.492, 0.2259, 0.6812], ["Ge", 0.8193, 0.0264, 0.7848], ["O", 0.6478, 0.8412, 0.6155], ["O", 0.3786, 0.8647, 0.8731], ["O", 0.1076, 0.2853, 0.7246], ["Ge", 0.1997, 0.952, 0.8247], ["O", 0.9434, 0.3339, 0.7661], ["Si", 0.3299, 0.98, 0.8753], ["O", 0.9014, 0.7903, 0.835], ["Si", 0.9112, 0.2953, 0.8939], ["N", 0.4492, 0.8074, 0.7556], ["O", 0.7769, 0.2537, 0.9133], ["N", 0.3391, 0.1198, 0.6956], ["O", 0.9554, 0.6771, 0.9362], ["O", 0.8226, 0.0012, 0.9208], ["Ge", 0.0517, 0.7461, 0.6766], ["N", 0.1665, 0.3031, 0.9616], ["Si", 0.9873, 0.4924, 0.8429], ["O", 0.0468, 0.3578, 0.914], ["O", 0.5245, 0.213, 0.9235], ["O", 0.7563, 0.3416, 0.8004], ["O", 0.8387, 0.4928, 0.7314], ["Ge", 0.9409, 0.2387, 0.7366], ["Ge", 0.8539, 0.8758, 0.6994], ["O", 0.1872, 0.6709, 0.9105], ["O", 0.694, 0.0742, 0.7919], ["Si", 0.4163, 0.3548, 0.6339], ["O", 0.8626, 0.6821, 0.8853], ["Ge", 0.5008, 0.6218, 0.8757], ["N", 0.2754, 0.1439, 0.8194], ["O", 0.3367, 0.6143, 0.672], ["O", 0.3027, 0.6146, 0.6177], ["Ge", 0.2362, 0.3376, 0.7508], ["O", 0.9489, 0.741, 0.7569], ["O", 0.9803, 0.0078, 0.6154], ["Si", 0.9408, 0.0542, 0.8963], ["O", 0.0484, 0.8572, 0.6496], ["O", 0.8165, 0.8696, 0.6636], ["O", 0.4921, 0.3463, 0.6617], ["O", 0.1527, 0.0148, 0.7415], ["O", 0.7391, 0.6977, 0.9319], ["Si", 0.5682, 0.6246, 0.9322], ["O", 0.504, 0.5834, 0.7755], ["O", 0.1939, 0.814, 0.9619], ["O", 0.6487, 0.2971, 0.6148], ["N", 0.9565, 0.0564, 0.8118], ["Ge", 0.237, 0.9224, 0.6342], ["O", 0.5705, 0.3669, 0.8303], ["N", 0.4912, 0.9825, 0.9562], ["O", 0.5144, 0.5417, 0.9608], ["Ge", 0.0776, 0.4511, 0.7869], ["Si", 0.2291, 0.707, 0.8172], ["O", 0.5086, 0.5274, 0.9054], ["O", 0.9748, 0.5258, 0.6167], ["O", 0.3641, 0.6878, 0.8112], ["Ge", 0.3933, 0.0578, 0.9383], ["O", 0.8268, 0.3231, 0.654], ["Si", 0.0994, 0.8766, 0.7604], ["N", 0.3271, 0.5681, 0.8713], ["Ge", 0.3915, 0.6486, 0.7778], ["Ge", 0.6836, 0.6638, 0.7729], ["O", 0.9145, 0.165, 0.8794], ["Si", 0.8586, 0.6472, 0.7302], ["Si", 0.8339, 0.0173, 0.9531], ["O", 0.456, 0.9307, 0.6141], ["O", 0.3833, 0.7037, 0.9663], ["Si", 0.5053, 0.836, 0.9509], ["N", 0.0784, 0.9296, 0.7944], ["O", 0.7299, 0.5661, 0.7941], ["O", 0.7121, 0.0978, 0.6257], ["O", 0.9708, 0.0041, 0.9636], ["N", 0.7725, 0.8382, 0.7872], ["N", 0.4542, 0.7657, 0.729], ["N", 0.289, 0.1154, 0.9594], ["Si", 0.9692, 0.4647, 0.6469], ["O", 0.9123, 0.9311, 0.8764], ["O", 0.1144, 0.6246, 0.7924], ["Si", 0.6823, 0.221, 0.639], ["O", 0.093, 0.117, 0.9121], ["O", 0.2021, 0.8139, 0.7537], ["O", 0.4377, 0.1175, 0.8563], ["O", 0.0954, 0.433, 0.6501], ["O", 0.3391, 0.2063, 0.6169], ["O", 0.5385, 0.7588, 0.9259], ["Si", 0.7361, 0.3254, 0.7253], ["Si", 0.8194, 0.7712, 0.8649], ["N", 0.051, 0.5065, 0.9624], ["N", 0.1416, 0.6458, 0.8474], ["Si", 0.9078, 0.8807, 0.809], ["O", 0.505, 0.1445, 0.8013], ["O", 0.2899, 0.8732, 0.8121], ["O", 0.8701, 0.1753, 0.9632], ["O", 0.7313, 0.4618, 0.9153], ["O", 0.9743, 0.5689, 0.671], ["N", 0.2366, 0.4901, 0.7667], ["O", 0.9347, 0.4095, 0.8716], ["O", 0.8217, 0.6982, 0.6165], ["O", 0.8352, 0.2639, 0.7137], ["O", 0.6793, 0.9014, 0.9666], ["O", 0.1493, 0.23, 0.7792], ["Ge", 0.2618, 0.6799, 0.8773], ["O", 0.8657, 0.0683, 0.7499], ["Si", 0.1292, 0.119, 0.8015], ["N", 0.6538, 0.7152, 0.8579], ["Si", 0.4524, 0.2022, 0.8273], ["Si", 0.7267, 0.454, 0.8156], ["O", 0.5223, 0.484, 0.6149], ["O", 0.3532, 0.2817, 0.7417], ["Ge", 0.1575, 0.1493, 0.9459], ["N", 0.2385, 0.8219, 0.6659], ["N", 0.4009, 0.8272, 0.7138], ["O", 0.4037, 0.0588, 0.7454]]}, "definitions": "The barrier for holes is the channel's valence edge less the insulator's, and that for electrons is the insulator's conduction edge less the channel's. By our own rule, the glass's valence edge passes over one filled level for every 20 anions, which in oxides usually puts it 0.2 to 0.7 eV under the highest, and with nitrogen can put it further. Its conduction edge passes over up to as many empty levels that are spread over fewer than ten atoms.", "notes_on_the_results": {"why_null": "Most of this design's stacks have no gap, so charge can cross their interfaces and pin the line-up. The mean barriers are left null, as are those of each stack with no gap."}, "run_times": ["r²SCAN and HSE06 on the channel's crystal (4 atoms): 11 s on 16 vCPUs (Intel Xeon).", "melt, quench and vibrations of the glass with PET-MAD, 6 runs (118 atoms): 2,638 to 5,033 s each on 4 vCPUs (AMD EPYC).", "r²SCAN relaxation of the glass in the DFT code, 6 runs (118 atoms): 192 to 680 s each on 16 vCPUs (AMD EPYC, Intel Xeon).", "levels of the glass in the DFT code, once with HSE06 and twice with dielectric-dependent PBE0, 6 runs (118 atoms): 280 to 522 s each on 16 vCPUs (AMD EPYC, Intel Xeon).", "melt and quench of the insulator on the channel with PET-MAD, 10 runs (303 atoms): 642 to 4,480 s each on 16 vCPUs (AMD EPYC, Intel Xeon).", "r²SCAN relaxation of the stack in the DFT code, 10 runs (393 atoms): 382 to 1,134 s each on 16 vCPUs (AMD EPYC, Intel Xeon)."]}